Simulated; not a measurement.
{"series": "Capture at the (-1/-2) level of H_i in 4H-SiC, alone and with a neighbouring defect", "what_changes": "the neighbour", "about": "These values are gathered from the members' own records, and the series may have further members that aren't given here. A pair of members is compared in the methods that have both. The methods disagree on it if two put it in opposite orders, each by more than any stated margin, and it's otherwise too close to tell if one is within that margin. Signs are counted likewise. A percentage is null where the mean size is within the margin. Agreement between methods doesn't show that they're right.", "quantities": [{"quantity": "the level above the valence band, in eV", "methods_and_checks": ["DFT, in supercells of 120 to 224 sites, with the screened hybrid HSE06, r²SCAN with 1/ε∞ of exact exchange (DD-r²SCAN), the middle-range hybrid HISS and plain r²SCAN. Each has its own band edges and its own curves, along the line between the two charges' minima. A small v is a vacancy. HSE06's levels passed their lab check, missing 55 measured ones, mostly in Si, Ge and GaN, by 0.13 eV on average (10% of the gap), while HISS's and r²SCAN's failed it. HSE06's differences within a host missed by 0.14 eV, nearly their own mean size, its only three in oxides were about 0.4 eV too shallow, and no gate oxide or silicon nitride was checked."], "members": [{"member": "v_Si–H_i", "note": "It lies on the hexagonal site of Si. Its own record has further notes.", "DD-r²SCAN": 2.45, "HISS": 2.61, "r²SCAN": 1.95}, {"member": "H_i–H_i", "note": "-1 is never the stable charge. Its own record has further notes.", "DD-r²SCAN": 1.68, "HISS": 1.84, "r²SCAN": 1.18}, {"member": "B_C–H_i", "note": "It lies on the quasi-cubic site of C. -1 is never the stable charge. Its own record has further notes.", "DD-r²SCAN": 2.4, "HISS": 2.56, "r²SCAN": 1.93}, {"member": "Al_Si–H_i", "note": "It lies on the quasi-cubic site of Si. -1 is never the stable charge. Its own record has further notes.", "DD-r²SCAN": 1.75, "HISS": 1.91, "r²SCAN": 1.23}, {"member": "V_Si–H_i", "note": "It lies on the quasi-cubic site of Si.", "DD-r²SCAN": 2.57, "HISS": 2.57, "r²SCAN": 2.25}, {"member": "Ga_Si–H_i", "note": "It lies on the quasi-cubic site of Si. -1 is never the stable charge. Its own record has further notes.", "DD-r²SCAN": 1.75, "HISS": 1.91, "r²SCAN": 1.23}]}, {"quantity": "the mean of the two charges' relaxation energies, in eV", "methods_and_checks": ["DFT, in supercells of 120 to 224 sites, with the screened hybrid HSE06, r²SCAN with 1/ε∞ of exact exchange (DD-r²SCAN), the middle-range hybrid HISS and plain r²SCAN. Each has its own band edges and its own curves, along the line between the two charges' minima. A small v is a vacancy. These missed their lab check: 20 in HSE06, mostly in GaN, were too large by 0.17 eV on average (53% of their mean), as an offset and not a factor, though changes within a host were good to 28%."], "members": [{"member": "v_Si–H_i", "note": "It lies on the hexagonal site of Si. Its own record has further notes.", "DD-r²SCAN": 0.38, "HISS": 0.43, "r²SCAN": 0.3}, {"member": "H_i–H_i", "note": "-1 is never the stable charge. Its own record has further notes.", "DD-r²SCAN": 0.7, "HISS": 0.83, "r²SCAN": 0.55}, {"member": "B_C–H_i", "note": "It lies on the quasi-cubic site of C. -1 is never the stable charge. Its own record has further notes. HSE06's, DD-r²SCAN's, HISS's and r²SCAN's rest on an extended curve.", "DD-r²SCAN": 1.38, "HISS": 1.52, "r²SCAN": 1.31}, {"member": "Al_Si–H_i", "note": "It lies on the quasi-cubic site of Si. -1 is never the stable charge. Its own record has further notes.", "DD-r²SCAN": 0.76, "HISS": 0.87}, {"member": "V_Si–H_i", "note": "It lies on the quasi-cubic site of Si.", "r²SCAN": 0.31}, {"member": "Ga_Si–H_i", "note": "It lies on the quasi-cubic site of Si. -1 is never the stable charge. Its own record has further notes.", "HISS": 0.85, "r²SCAN": 0.63}]}, {"quantity": "the classical barrier to capturing an electron, in eV, where the level is in the gap and the curves give one under 2.5", "methods_and_checks": ["DFT, in supercells of 120 to 224 sites, with the screened hybrid HSE06, r²SCAN with 1/ε∞ of exact exchange (DD-r²SCAN), the middle-range hybrid HISS and plain r²SCAN. Each has its own band edges and its own curves, along the line between the two charges' minima. A small v is a vacancy. These missed their lab check: half of 16 in HSE06 were 0.12 to 2.3 eV where the measured activation energy is under 0.09, so a high one doesn't show that the real capture is slow."], "members": [{"member": "v_Si–H_i", "note": "It lies on the hexagonal site of Si. Its own record has further notes. HSE06's, DD-r²SCAN's, HISS's and r²SCAN's rest on an extended curve.", "HISS": 0.06}, {"member": "H_i–H_i", "note": "-1 is never the stable charge. Its own record has further notes."}, {"member": "B_C–H_i", "note": "It lies on the quasi-cubic site of C. -1 is never the stable charge. Its own record has further notes."}, {"member": "Al_Si–H_i", "note": "It lies on the quasi-cubic site of Si. -1 is never the stable charge. Its own record has further notes."}, {"member": "V_Si–H_i", "note": "It lies on the quasi-cubic site of Si.", "r²SCAN": 0.0}, {"member": "Ga_Si–H_i", "note": "It lies on the quasi-cubic site of Si. -1 is never the stable charge. Its own record has further notes."}]}, {"quantity": "the classical barrier to capturing a hole, in eV, where the level is in the gap and the curves give one under 2.5", "methods_and_checks": ["DFT, in supercells of 120 to 224 sites, with the screened hybrid HSE06, r²SCAN with 1/ε∞ of exact exchange (DD-r²SCAN), the middle-range hybrid HISS and plain r²SCAN. Each has its own band edges and its own curves, along the line between the two charges' minima. A small v is a vacancy. These missed their lab check: half of 16 in HSE06 were 0.12 to 2.3 eV where the measured activation energy is under 0.09, so a high one doesn't show that the real capture is slow."], "members": [{"member": "v_Si–H_i", "note": "It lies on the hexagonal site of Si. Its own record has further notes. HSE06's is over 2.5."}, {"member": "H_i–H_i", "note": "-1 is never the stable charge. Its own record has further notes. HSE06's is 0.4 to 0.9, by where the extension begins. HISS's rests on an extended curve. In HSE06 the range of the hole's barrier includes an extension from a point at which two orbitals seem to mix, which tends to be too high."}, {"member": "B_C–H_i", "note": "It lies on the quasi-cubic site of C. -1 is never the stable charge. Its own record has further notes. HSE06's is not found, as the level stops moving. In HSE06 the carrier moves to other atoms on the way to the valence band, and the curves follow it."}, {"member": "Al_Si–H_i", "note": "It lies on the quasi-cubic site of Si. -1 is never the stable charge. Its own record has further notes. HSE06's, DD-r²SCAN's, HISS's and r²SCAN's rest on an extended curve."}, {"member": "V_Si–H_i", "note": "It lies on the quasi-cubic site of Si. HSE06's is over 2.5."}, {"member": "Ga_Si–H_i", "note": "It lies on the quasi-cubic site of Si. -1 is never the stable charge. Its own record has further notes. HSE06's, DD-r²SCAN's, HISS's and r²SCAN's rest on an extended curve."}]}]}